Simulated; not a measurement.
{"guest": "B", "face": "Ru(0001)", "about": "B in place of Ru, from the face inwards. That bears on whether it gathers at the face of a growing film of Ru, or is buried in it. The face was cut from the crystal with a = 2.71, c = 4.28 Å.", "method": "Plane-wave PAW DFT in VASP 6.6.1, with its usual datasets at 450 eV. rev-vdW-DF2 made the structures, from the proposals of the learned potential PET-MAD. RPBE, BEEF-vdW and r²SCAN+rVV10 are single points on those, with all lengths scaled to each one's own lattice. The face is an ideal one, in a small cell with no other defect, and energies are electronic unless they say otherwise. The slab is Ru54, 10.6 Å thick with its lowest 18 atoms held, in a cell of 0.57 nm² by 24.2 Å. Its k-mesh is 3×3 for structures and 4×4 shifted for energies, which are extrapolated from a Gaussian smearing of 0.2 eV, and have a dipole correction. The slab's runs have no spin, and each state was tested for a magnet from one start in rev-vdW-DF2. Against rev-vdW-DF2's, lengths are +0.9% in RPBE, +0.8% in BEEF-vdW, -0.3% in r²SCAN+rVV10. The guest is counted from BH3 less 3/2 H2, in the gas, and the atom that it replaces from solid Ru.", "search": "One Ru atom was replaced in each of 3 of its planes. At each site, PET-MAD relaxed 32 starts up to 1.5 Å off the site, and DFT the lowest one or two that stayed within 2.4 Å of it and left the other atoms on theirs. Any structure in which whole planes of the film had slid was set aside, even if lower, since these values are for the unfaulted film. The guest may be lower between the atoms, on top of the face, or where a neighbour has filled the site, none of which is sought here, and nor is any barrier.", "known_errors": ["Our check against measurements, mostly quoted ones, had only lone atoms in pure metals, with no halogen and only two on a lattice site. It added the interstitials' zero-point energies. For the deepest H's energy against the enthalpy of solution in the bulk, in 14 cases (H), rev-vdW-DF2 was off by a mean 0.11 eV (24% of their mean size), and by 21% in the changes between them, which met our mark. The first figure is 42% in RPBE, 52% in BEEF-vdW and 23% in r²SCAN+rVV10. For the face's state against the deepest, beside the enthalpy of segregation, in 15 cases (C, S, Si and H), rev-vdW-DF2 was off by a mean 0.29 eV (23% of their mean size), and by 56% in the changes between them, which missed our mark. The first figure is 25% in RPBE, 25% in BEEF-vdW and 30% in r²SCAN+rVV10. Those on a lattice site were off by 0.70 eV (50%) and 0.75 eV (79%), against measurements that we had marked beforehand as weak.", "In random samples, the differences between a case's states and tops moved by a mean 0.01 eV (1% of their mean size) and at most 0.10 eV, in 174 cases, with two more k-points each way in rev-vdW-DF2. Lone atoms' formation energies then moved by a mean 0.01 eV (1% of their mean size) and at most 0.14 eV, in 171 cases. The Bader charges' grid wasn't tested.", "Our DFT code, a second code with its own datasets, differed on the energies between states and tops by a mean 0.02 eV (1% of their mean size) and at most 0.14 eV, in 122 cases, and in r²SCAN+rVV10 by a mean 0.02 eV (1% of their mean size) and at most 0.15 eV, in 122 cases. It didn't repeat the formation energies.", "On lattice sites, a larger slab moved those differences in rev-vdW-DF2 by a mean 0.11 eV (13% of their mean size) and at most 0.53 eV, in 18 cases, and the formation energies by a mean 0.09 eV (5% of their mean size) and at most 0.59 eV, in 20 cases.", "Between the atoms, a larger slab moved those differences in rev-vdW-DF2 by a mean 0.08 eV (4% of their mean size) and at most 0.37 eV, in 9 cases, and the formation energies by a mean 0.05 eV (4% of their mean size) and at most 0.20 eV, in 9 cases.", "With three times the starts, on the same potential, 1 of 119 states and 1 of 15 tops were new or over 0.05 eV lower."], "sites": [{"site_under_the_outermost_atoms_Å": 0.0, "the_guest_lies": "in the site", "formation_energy_eV": {"rev-vdW-DF2": -0.46, "RPBE": -0.19, "BEEF-vdW": -0.25, "r²SCAN+rVV10": -0.43, "range": "0.27 eV, 81% of their mean size", "signs": "agree"}, "energy_over_that_at_4.2_Å_eV": {"rev-vdW-DF2": -1.43, "RPBE": -1.32, "BEEF-vdW": -1.38, "r²SCAN+rVV10": -1.51, "range": "0.19 eV, 13% of their mean size", "signs": "agree"}, "in_rev-vdW-DF2": {"move_off_the_site_Å": 0.51, "height_over_the_clean_face's_outermost_atoms_Å": -0.51, "nearest_neighbours_Å": {"Ru": [2.19, 2.2, 2.22]}, "bader_charge_e": -0.17, "largest_move_of_a_film_atom_Å": 0.04, "it_and_its_neighbours_Å": "B 0.00 0.00 -0.51; Ru 1.35 0.75 -2.07; Ru -1.36 0.75 -2.06; Ru -0.01 -1.58 -2.06"}}, {"site_under_the_outermost_atoms_Å": 2.1, "the_guest_lies": "in the site", "formation_energy_eV": {"rev-vdW-DF2": 0.6, "RPBE": 0.76, "BEEF-vdW": 0.74, "r²SCAN+rVV10": 0.68, "range": "0.16 eV, 23% of their mean size", "signs": "agree"}, "energy_over_that_at_4.2_Å_eV": {"rev-vdW-DF2": -0.37, "RPBE": -0.37, "BEEF-vdW": -0.38, "r²SCAN+rVV10": -0.41, "range": "0.04 eV, 10% of their mean size", "signs": "agree"}, "in_rev-vdW-DF2": {"move_off_the_site_Å": 0.62, "height_over_the_clean_face's_outermost_atoms_Å": -2.02, "nearest_neighbours_Å": {"Ru": [2.25, 2.25, 2.27, 2.27, 2.5, 2.5]}, "bader_charge_e": -0.01, "largest_move_of_a_film_atom_Å": 0.18, "it_and_its_neighbours_Å": "B 0.00 0.00 -2.02; Ru -1.37 -1.78 -2.08; Ru 1.37 -1.78 -2.08; Ru -1.29 -0.11 -0.16; Ru 1.29 -0.11 -0.16; Ru -1.32 -0.14 -4.13; Ru 1.32 -0.14 -4.13"}}, {"site_under_the_outermost_atoms_Å": 4.2, "the_guest_lies": "in the site", "formation_energy_eV": {"rev-vdW-DF2": 0.97, "RPBE": 1.13, "BEEF-vdW": 1.13, "r²SCAN+rVV10": 1.09, "range": "0.16 eV, 15% of their mean size", "signs": "agree"}, "in_rev-vdW-DF2": {"move_off_the_site_Å": 0.68, "height_over_the_clean_face's_outermost_atoms_Å": -4.46, "nearest_neighbours_Å": {"Ru": [2.23, 2.23, 2.3, 2.3, 2.69, 2.69]}, "bader_charge_e": -0.11, "largest_move_of_a_film_atom_Å": 0.09, "it_and_its_neighbours_Å": "B 0.00 0.00 -4.46; Ru 2.20 0.30 -4.20; Ru 0.84 -2.06 -4.20; Ru -0.53 -1.23 -6.33; Ru 0.79 1.08 -6.33; Ru 0.76 1.08 -2.12; Ru -0.55 -1.20 -2.12"}}], "run_times": ["rev-vdW-DF2 single points on a crystal at several volumes in VASP (2 atoms): 370 s on 16 vCPUs (AMD EPYC).", "RPBE single points on a crystal at several volumes in VASP (2 atoms): 45 s on 16 vCPUs (AMD EPYC).", "BEEF-vdW single points on a crystal at several volumes in VASP (2 atoms): 384 s on 16 vCPUs (AMD EPYC).", "r²SCAN+rVV10 single points on a crystal at several volumes in VASP (2 atoms): 132 s on 16 vCPUs (AMD EPYC).", "a search with the learned potential PET-MAD, 4 runs (54 atoms): 44 to 78 s each on 16 vCPUs (AMD EPYC).", "rev-vdW-DF2 relaxation of a slab in VASP, with the learned potential PET-MAD choosing the steps, 5 runs (54 atoms): 1,030 to 3,271 s each on 16 vCPUs (AMD EPYC, Intel Xeon).", "rev-vdW-DF2 single point on a slab in VASP, with Bader's charges by critic2, 4 runs (54 atoms): 633 to 783 s each on 16 vCPUs (AMD EPYC).", "RPBE, BEEF-vdW and r²SCAN+rVV10 single points on a slab in VASP, 4 runs (54 atoms): 3,623 to 6,113 s each on 16 vCPUs (AMD EPYC, Intel Xeon).", "rev-vdW-DF2 test for spin in VASP, 4 runs (54 atoms): 1,526 to 2,623 s each on 16 vCPUs (AMD EPYC, Intel Xeon).", "rev-vdW-DF2 relaxation of a molecule, and its single points in four functionals, in VASP, 2 runs (2 to 4 atoms): 132 to 462 s each on 16 vCPUs (AMD EPYC)."]}